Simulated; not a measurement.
{"formula": "NaC10NF14", "space_group": "P-1", "property": "band gap", "method": {"name": "HSE06, without phonons or spin–orbit coupling, but for the values that name the coupling", "program": "dft"}, "notes": ["Coordinates of k are in the reciprocal axes of the conventional cell."], "structure": {"cell": {"a": 6.859, "b": 9.65, "c": 10.324, "alpha": 63.64, "beta": 75.2, "gamma": 74.42}, "sites": [["Na", "2i", 0.1825, 0.0966, 0.4971], ["C", "2i", 0.0633, 0.7782, 0.7739], ["C", "2i", 0.1313, 0.5584, 0.6896], ["C", "2i", 0.189, 0.7696, 0.3158], ["C", "2i", 0.2051, 0.7109, 0.663], ["C", "2i", 0.2757, 0.7655, 0.1807], ["C", "2i", 0.285, 0.8106, 0.3954], ["C", "2i", 0.4284, 0.6593, 0.7018], ["C", "2i", 0.4318, 0.1493, 0.8127], ["C", "2i", 0.4679, 0.805, 0.116], ["C", "2i", 0.4765, 0.852, 0.3228], ["N", "2i", 0.1842, 0.8332, 0.5222], ["F", "2i", -0.0011, 0.7349, 0.3719], ["F", "2i", 0.055, 0.6756, 0.9117], ["F", "2i", 0.0677, 0.4073, 0.3261], ["F", "2i", 0.1252, 0.9051, 0.7626], ["F", "2i", 0.1311, 0.1712, 0.2552], ["F", "2i", 0.1482, 0.4433, 0.8223], ["F", "2i", 0.1772, 0.7234, 0.1123], ["F", "2i", 0.2377, 0.5005, 0.5911], ["F", "2i", 0.2499, 0.106, 0.875], ["F", "2i", 0.4233, 0.0971, 0.6142], ["F", "2i", 0.4446, 0.5572, 0.8395], ["F", "2i", 0.4462, 0.2004, 0.0132], ["F", "2i", 0.4455, 0.4053, 0.3871], ["F", "2i", 0.503, 0.7857, 0.6802]], "relaxed_in": "r²SCAN+rVV10", "starting_structure": "a measured one from the Crystallography Open Database"}, "values": {"band_gap_eV": 5.11, "gap_type": "indirect, but nearly direct", "valence_top_at": "zone-boundary point k = (0, 0.5, 0)", "conduction_bottom_at": "Γ", "least_direct_gap_eV": 5.12, "least_direct_gap_at": "Γ", "band_gap_with_spin_orbit_eV": 5.11}, "ground_state": {"method": "r²SCAN+rVV10", "program": "dft", "energy_above_hull_meV_per_atom": 273, "band_gap_eV": 3.95, "magnetic_order": "none"}, "notes_on_the_results": {"notes": ["Spin–orbit coupling doesn't change the gap in r²SCAN on this structure, and so is taken not to change HSE06's."], "on_the_method": {"known_error": "In our tests on ten ionic halides to which it gave 4 to 6 eV, HSE06 was 1.1 to 2.6 eV narrower than the measured band gap."}}, "run_times": {"this_property": ["HSE06 single point with band energies (52 atoms, 12 k-points, bands at 6 k-points): 37 s on 16 vCPUs (AMD EPYC).", "r²SCAN single point, 2 runs (52 atoms): 11 s (24 k-points) and 32 s (72 k-points) on 16 vCPUs (AMD EPYC).", "r²SCAN single point with band energies, 2 runs (52 atoms, 24 k-points): 14 s (bands at 15 k-points) and 32 s (bands at 77 k-points) on 16 vCPUs (AMD EPYC).", "r²SCAN+SOC single point with band energies (52 atoms, 24 k-points, with a search for the band edges over many further k-points): 40 s on 16 vCPUs (AMD EPYC).", "Together these used 44 vCPU-minutes.", "Of these, the runs added for a study of the band edges with spin–orbit coupling (methods run: r²SCAN, r²SCAN+SOC) used 34 vCPU-minutes.", "A calculation may also rest on runs that weren't added for it."]}}